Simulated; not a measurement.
{"formula": "Fe5Cu", "space_group": "Cmmm", "property": "magnetocrystalline anisotropy and orbital moments", "method": {"name": "r²SCAN with spin–orbit coupling, in the projected form, by second variation, summed by tetrahedra", "program": "dft", "known_error": "On 20 ferromagnetic metals in our tests, given their measured structures and orders, it had the measured easy direction for 16 and the anisotropy constant within a factor of two for 10, but another order can reverse its sign. r²SCAN has no unique form for spins that can tilt. On 60 random magnets with small cells, in the DFT code but with smearing, older PAW data and coarser k-meshes, the spin–orbit part in its multicollinear form, which we trust less, differed from the projected form's by a median of 21%, and had the other sign for 6. In the projected form, second variation came within 10% of self-consistent runs for 56 of the 58 of those that had both."}, "notes": ["These values belong to the calculated collinear order, which may well not be the real one, and another order would have others.", "Spin–orbit coupling is added to the collinear state by second variation. In r²SCAN the spin moments within atomic spheres are Fe1 2.86, Fe2 2.90, Fe3 2.71, Cu 0.13 μB.", "The anisotropy field is 2K/M, the magnetic hardness is √(K/μ₀M²), and the bound on the energy product is for a coercivity as large as that field.", "The anisotropy is for 0 K, and includes the dipolar energy. We haven't tested the orbital moments against measurements.", "An element's sites are numbered as they come in the structure.", "The remaining notes are on the crystal's structure and ground state.", "r²SCAN puts the magnetic metals Cr, Fe and Co too low in energy beside many of their compounds, so one that has been made can seem unstable, most of all where that element is among its competing phases.", "r²SCAN can give a metal moments that are too large, or that the real one lacks, and can choose the wrong order."], "values": {"anisotropy_constant_MJ_per_m3": 0.17, "anisotropy_energy_meV_per_magnetic_atom": 0.015, "easy_axis": "b", "hard_axis": "c", "direction_is_clear_of_the_k_point_error": true, "anisotropy_field_T": 0.19, "magnetic_hardness_parameter": 0.21, "bound_on_the_energy_product_kJ_per_m3": 309, "spin_magnetisation_T": 2.23, "orbital_moments_μB": {"spins along b": {"Fe1": 0.04, "Fe2": 0.052, "Fe3": 0.047, "Cu": 0.014}, "spins along a": {"Fe1": 0.053, "Fe2": 0.042, "Fe3": 0.046, "Cu": 0.016}}}, "structure": {"cell": {"a": 4.02, "b": 11.987, "c": 2.929}, "sites": [["Fe", "2a", 0, 0, 0], ["Fe", "4i", 0, 0.3311, 0], ["Fe", "4j", 0, 0.1649, 0.5], ["Cu", "2c", 0.5, 0, 0.5]], "relaxed_in": "r²SCAN", "starting_structure": "a calculated one from the Alexandria database"}, "ground_state": {"method": "r²SCAN", "program": "dft", "energy_above_hull_meV_per_atom": 77, "magnetic_order": "ferromagnetic"}, "notes_on_the_results": {"notes": ["The easiest direction is b. Spins along a cost 0.0149 meV per magnetic atom more, and along c, the hardest, 0.0540. The barrier between the first two is K = 0.169 MJ/m³, to within about 0.021 from the k-points and how they are summed.", "In meV per magnetic atom, the energy along a less that along b is made of +0.0135 from spin–orbit coupling in second variation with smearing, +0.0037 from removing the smearing and −0.0023 from the dipolar fields between the atoms (without a sample's shape). Half the change in each element's spin–orbit energy is Fe +0.0282, Cu −0.0152. That splits what two elements cause together equally between them, and would add up to the first part if second order were exact.", "Orbital moments are means over a site's atoms, projected on orthogonalised (Löwdin) atomic orbitals, in second variation, and positive where parallel to the atom's spin.", "The dipolar part is summed over the spin density of the run without spin–orbit coupling. It leaves out each atom's field on itself, taking an atom to be all the points that lie nearest to it. With touching spheres as the atoms, it would be −0.0024 meV per magnetic atom, in place of −0.0023.", "In its projected form, r²SCAN sees the spin density only along the direction that is being tested, so a tilt of the spins away from that direction has no exchange field.", "The finest k-mesh has 6,240 points. The directions' energies are summed on it by tetrahedra, which have no smearing but converge more slowly with the k-mesh. The density, the spin and orbital moments and the elements' shares have a Gaussian smearing of 0.1 eV. The PAW data and the cutoff, of 561 eV, are the defaults of the DFT code."]}, "run_times": {"this_property": ["r²SCAN single point (6 atoms, 780 k-points, spin-polarised): 28 s on 4 vCPUs (Intel Xeon).", "NumPy and SciPy, dipolar sum over the spin density: 3 s on 4 vCPUs (Intel Xeon).", "r²SCAN single point with force-theorem magnetic anisotropy, continued from the converged state (6 atoms, 780 k-points, 6,240-point k-mesh for the non-self-consistent bands, spin-polarised): 4.7 min on 4 vCPUs (Intel Xeon).", "Together these used 21 vCPU-minutes."]}}